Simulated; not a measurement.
{"formula": "Sc8MgIr2", "space_group": "C2/m", "property": "electric field gradients and quadrupole couplings", "method": {"name": "r²SCAN", "program": "dft", "known_error": "These runs use the DFT code's usual PAW data, as the ground state did."}, "notes": ["The gradients are for atoms at rest. Vzz is the tensor's principal value of largest size. A coupling is the size of eQVzz/h, for the isotope's tabulated quadrupole moment Q (Stone, IAEA, INDC(NDS)-0833, 2021). A site's number counts its element's sites in the structure's order.", "Spin–orbit coupling is left out, which can move the gradients at and beside Ir. In our tests it moved some heavy elements' by next to nothing, and Bi's in Bi₂Se₃ by over half.", "The gradients are those of the magnetic state, whose order, uneven filling of the orbitals or slight distortion can give a site a gradient or an asymmetry that the structure's symmetry forbids. Where it makes a site's atoms differ, the largest is given. An NQR line leaves out the hyperfine field of that order, which would split it."], "caution": "Some of these results are doubtful; see the notes after them.", "values": {"sites": {"Sc1": {"Vzz_1e21_V_per_m2": 3.5, "asymmetry": 0.11, "isotope": "45Sc", "quadrupole_coupling_size_MHz": 18.6, "highest_NQR_line_MHz": 3.99}, "Sc2": {"Vzz_1e21_V_per_m2": -2.34, "asymmetry": 0.78, "isotope": "45Sc", "quadrupole_coupling_size_MHz": 12.4, "highest_NQR_line_MHz": 2.49}, "Sc3": {"Vzz_1e21_V_per_m2": -1.58, "asymmetry": 0.49, "isotope": "45Sc", "quadrupole_coupling_size_MHz": 8.38, "highest_NQR_line_MHz": 1.75}, "Sc4": {"Vzz_1e21_V_per_m2": -2.39, "asymmetry": 0.67, "isotope": "45Sc", "quadrupole_coupling_size_MHz": 12.7, "highest_NQR_line_MHz": 2.6}, "Mg": {"Vzz_1e21_V_per_m2": 1.0, "asymmetry": 0.8, "isotope": "25Mg", "quadrupole_coupling_size_MHz": 4.81, "highest_NQR_line_MHz": 1.32}, "Ir": {"Vzz_1e21_V_per_m2": -31.2, "asymmetry": 0.07, "Vzz_axis": "along b", "isotope": "191Ir", "quadrupole_coupling_size_MHz": 616, "highest_NQR_line_MHz": 308}}}, "structure": {"cell": {"a": 16.592, "b": 4.579, "c": 6.811, "beta": 109.77}, "sites": [["Sc", "4i", 0.0992, 0, 0.4846], ["Sc", "4i", 0.1775, 0, 0.9547], ["Sc", "4i", 0.3019, 0, 0.6903], ["Sc", "4i", 0.4617, 0, 0.2448], ["Mg", "2a", 0, 0, 0], ["Ir", "4i", 0.3111, 0, 0.3061]], "relaxed_in": "r²SCAN", "starting_structure": "a calculated one from the Alexandria database"}, "ground_state": {"method": "r²SCAN", "program": "dft", "energy_above_hull_meV_per_atom": 76, "magnetic_order": "antiferromagnetic"}, "notes_on_the_results": {"notes": ["By Löwdin's projections in the DFT code, Ir's d orbitals hold 8.11 electrons, and dxy + dx²−y² − (dxz + dyz)/2 − dz² is +0.05, with z along the axis of Vzz. These counts move charge from anions to cations, so they compare only between sites with like neighbours, and to about 0.03 electron. A positive imbalance makes Vzz more positive, but uneven p orbitals, which aren't counted, often outweigh it.", "The gradient at Ir is less sure than the known error says.", "At Sc1, Sc2, Sc3, Sc4 and Mg, a coarser mesh of k-points may change the gradient by up to a quarter, or by 0.04 × 10²¹ V/m² where it is small.", "Where the asymmetry is near 1, Vzz's sign and axis say little.", "The remaining notes are on the crystal's structure and ground state.", "DFT often gives a metal weak moments that the real one lacks, so this one's may not be real."]}, "run_times": {"this_property": ["r²SCAN single point with electric field gradients (22 atoms, 400 k-points, spin-polarised): 8.2 min on 16 vCPUs (Intel Xeon).", "r²SCAN single point with electric field gradients on a coarser k-mesh as a check (22 atoms, 225 k-points, spin-polarised): 3.6 min on 16 vCPUs (Intel Xeon).", "r²SCAN single point (22 atoms, 216 k-points, spin-polarised): 84 s on 16 vCPUs (AMD EPYC).", "Together these used 3.5 vCPU-hours."]}}